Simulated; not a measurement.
{"formula": "LuBiO3", "space_group": "C2/c", "property": "relaxed structure and formation energy", "method": {"name": "r²SCAN", "program": "dft", "known_error": "On oxides and halides in our tests, it missed measured formation enthalpies by 0.07 eV per atom and volumes by 1% on average. Its competing phases and elements may have used any of our builds. Put on one zero, their energies agreed within 0.13 meV per atom in nine of ten, but about one magnetic run in fifty ended in another state."}, "notes": ["A learned potential took the relaxation's first steps, and DFT finished it. No distortion of lower symmetry was looked for, except any that an order of spins or orbitals brings, so the crystal may be unstable against one.", "The values with spin–orbit coupling rest on a further run, with no atom moved. All the others leave it out. In our tests on four compounds of Pb, formation energies lay 0.12 eV per atom below measured enthalpies on average without the coupling, and 0.03 below with it.", "The hull is built from a list of measured and predicted phases of these elements, in the same method. Most of those were relaxed by a learned potential and then loosely by DFT, which in a few left the potential's cell as it was.", "Without spin–orbit coupling, which lowers free atoms of Tl, Pb, Bi and Po, the cohesive energy is too high.", "A label such as Lu1 counts that element's sites, in the structure's order.", "The formation energy is relative to hcp Lu (ferromagnetic in r²SCAN, unlike the real metal; the moments lower that metal by about 25 meV per Lu atom), rhombohedral Bi and O₂ molecules.", "With spin–orbit coupling a gap in r²SCAN is usually too narrow, so it needn't be nearer the real one than the gap without."], "structure": {"cell": {"a": 10.25, "b": 6.095, "c": 10.459, "beta": 108.45}, "sites": [["Lu", "4c", 0.25, 0.25, 0], ["Lu", "4e", 0, 0.2495, 0.25], ["Bi", "8f", 0.1362, 0.169, 0.6346], ["O", "8f", 0.0774, 0.1712, 0.0792], ["O", "8f", 0.1489, 0.0357, 0.8274], ["O", "8f", 0.1673, 0.4591, 0.368]], "relaxed_in": "r²SCAN", "before_relaxation": {"source": "a guess, made by putting other elements into another crystal's structure, and relaxing or resizing it with learned potentials", "space_group": "C2/c", "cell": {"a": 10.263, "b": 6.066, "c": 10.458, "beta": 108.57}, "sites": [["Lu", "4c", 0.25, 0.25, 0], ["Lu", "4e", 0, 0.2495, 0.25], ["Bi", "8f", 0.1372, 0.1705, 0.6352], ["O", "8f", 0.0775, 0.1721, 0.079], ["O", "8f", 0.1497, 0.0335, 0.8275], ["O", "8f", 0.1664, 0.4628, 0.3664]]}}, "values": {"formation_energy_eV_per_atom": -2.541, "energy_above_hull_meV_per_atom": 31, "cohesive_energy_eV_per_atom": 5.57, "band_gap_eV": 3.33, "gap_is_direct": false, "least_direct_gap_eV": 3.41, "density_g_per_cm3": 9.26, "volume_Å3_per_atom": 15.5, "magnetic_order": "none", "formation_energy_with_spin_orbit_eV_per_atom": -2.456, "band_gap_with_spin_orbit_eV": 3.02, "least_direct_gap_with_spin_orbit_eV": 3.06, "dimensions_of_bonding": 3, "is_polar": false, "nearest_neighbours_Å": {"Bi–O": 2.14, "Lu–O": 2.18}, "neighbours": {"Lu1": "6 O (2 at 2.20, 2 at 2.23 and 2 at 2.24 Å) [LuO₆ octahedron, angles 78 to 102°]", "Lu2": "6 O (2 at 2.18, 2 at 2.22 and 2 at 2.29 Å) [LuO₆ octahedron, angles 76 to 108°]", "Bi": "4 O (3 at 2.14 to 2.19 and 1 at 2.59 Å) [BiO₄, all to one side, with angles of 72 to 127°; 1 more O at 3.07 Å]", "O1": "2 Bi at 2.19 and 2.59 Å and 2 Lu at 2.22 and 2.23 Å", "O2": "1 Bi at 2.14 Å and 2 Lu at 2.20 and 2.29 Å", "O3": "1 Bi at 2.17 Å and 2 Lu at 2.18 and 2.24 Å"}, "shortest_distances_of_other_pairs_Å": {"Lu–Bi": 3.3, "Bi–Bi": 3.87}, "lowest_mixture_of_other_formulas": [{"formula": "Bi2O3", "space_group": "P2_1/c", "share_of_atoms": 0.5, "formation_energy_eV_per_atom": -1.284, "structure_is_from": "the Materials Project"}, {"formula": "Lu2O3", "space_group": "Ia-3", "share_of_atoms": 0.5, "formation_energy_eV_per_atom": -3.86, "structure_is_from": "the Materials Project"}], "energy_above_that_mixture_meV_per_atom": 31}, "notes_on_the_results": {"notes": ["Through its 6 O, each Lu shares edges with 2 Bi, and corners with 6 Lu (Lu–O–Lu 141 to 153°) and 4 Bi. Through its 4 O, Bi shares edges with 2 Lu and 1 Bi, and corners with 4 Lu.", "Another structure of this formula, one from the Materials Project in space group R3c, lies 11 meV per atom above the crystal.", "The relaxed crystal is itself among the listed phases, one built by analogy.", "No moments survive from a start with parallel spins.", "The band gap is indirect, from a point near k = (0.65, 0.14, −0.44) to the zone-boundary point k = (1, 0, 0). The least direct gap lies at the zone-boundary point k = (1, 0, 0). Here k is in the reciprocal axes of the conventional cell.", "Without spin–orbit coupling, a wide gap in r²SCAN of an oxide of Bi is typically within about 10% of the measured edge of absorption."]}, "run_times": {"relaxation_and_ground_state": ["The learned potential PET-MAD, first guess at the structure, which DFT may not use (20 atoms): 14 s on 4 vCPUs (Intel Xeon).", "r²SCAN single point, 2 runs (20 atoms): 8 s (24 k-points) and 44 s (32 k-points, spin-polarised) on 4 vCPUs.", "r²SCAN single point (20 atoms, 120 k-points): 6 s on 16 vCPUs (AMD EPYC).", "r²SCAN relaxation (20 atoms, 32 k-points, 5 steps): 13 s on 16 vCPUs (Intel Xeon).", "r²SCAN single point with band energies, 3 runs (20 atoms, 32 k-points): from 8 s (bands at 87 k-points) to 11 s (bands at 26 k-points) on 16 vCPUs, summing to 27 s.", "r²SCAN+SOC single point with band energies, 2 runs (20 atoms, 24 k-points): 15 s (bands at 11 k-points) and 59 s (with a search for the band edges over many further k-points) on 16 vCPUs.", "Together these used 36 vCPU-minutes."]}}